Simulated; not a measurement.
{"formula": "BAsO4", "space_group": "I-4", "property": "band gap", "method": {"name": "HSE06, without phonons or spin–orbit coupling, but for the values that name the coupling", "program": "dft"}, "notes": ["Coordinates of k are in the reciprocal axes of the conventional cell."], "values": {"band_gap_eV": 6.86, "gap_type": "indirect", "valence_top_at": "zone-boundary point k = (0.5, 0, 0.5)", "conduction_bottom_at": "Γ", "least_direct_gap_eV": 7.3, "least_direct_gap_at": "Γ", "band_gap_with_spin_orbit_eV": 6.86}, "structure": {"cell": {"a": 4.486, "c": 6.813}, "sites": [["B", "2a", 0, 0, 0], ["As", "2c", 0, 0.5, 0.25], ["O", "8g", 0.1579, 0.2246, 0.1175]], "relaxed_in": "r²SCAN", "starting_structure": "a measured one from the Crystallography Open Database"}, "ground_state": {"method": "r²SCAN", "program": "dft", "energy_above_hull_meV_per_atom": 0, "band_gap_eV": 5.52, "magnetic_order": "none"}, "notes_on_the_results": {"notes": ["Spin–orbit coupling doesn't change the gap in r²SCAN on this structure, and so is taken not to change HSE06's.", "The remaining notes are on the crystal's structure and ground state.", "An estimate puts this formula's other structure higher. It rests on a stored DFT result in the DFT code's r²SCAN+rVV10, shifted by a fit to the scale of the DFT code's r²SCAN. Only the shift depends on a structure that a learned potential relaxed."], "on_the_method": {"known_error": "In our tests on 19 crystals other than halides to which it gave over 6 eV, HSE06 missed the measured gap, mostly an edge of absorption, by 0.65 eV on average, and was usually too narrow."}}, "run_times": {"this_property": ["HSE06 single point with band energies (6 atoms, 75 k-points, bands at 2 k-points): 7 s on 16 vCPUs (AMD EPYC).", "r²SCAN+SOC single point with band energies (6 atoms, 5×5×5 k-mesh, with a search for the band edges): 8 s on 16 vCPUs (AMD EPYC).", "Together these used 4.0 vCPU-minutes.", "Of these, the runs added for a study of the band edges with spin–orbit coupling used 2.1 vCPU-minutes."]}}